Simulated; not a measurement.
{"material": "amorphous Si₅₇Al₂₇Mg₁₆ oxide", "family": "silicate glasses and oxynitrides", "design": {"base": "Si", "second": "Mg", "second_percent": 16, "third": "Al", "third_percent": 27, "fourth": null, "fourth_percent": 0, "nitrogen": 0}, "nominal_atomic_percent": {"Al": 9.98, "Mg": 5.91, "O": 63.03, "Si": 21.07}, "method": "One cell of this glass, which learned potentials quenched from the melt and DFT then relaxed. One cell's values scatter about the glass's. Springs kept the hot anions from pairing. So fast a quench leaves more disorder than a real glass has, and the composition may really crystallise or unmix. VASP then calculated the cells in r²SCAN+rVV10 at one k-point, without spin. A cell counts as relaxed if no force is over 0.15 eV/Å. A learned potential proposes how the ions follow a strain or a field, and directions in which it slides are pinned. That can leave one cell's modulus a fifth too high. The moduli are Voigt's averages, an upper bound. Neighbours are counted within 1.32 times the cation's usual distance to its three nearest anions, and their means are over the cations. The mean bond length averages each kind of bond's median. The formation energy is from the elements' crystals and molecules, whose runs had their own cutoff and k-meshes, with no correction. The electrons' responses are plain r²SCAN's. The spectrum is of independent electrons on a finer mesh, with the empty bands raised by HSE06's shift. Tauc's line is fitted where α is 30,000 to 200,000 per cm, and no gap is given where it ends well below the cells' lowest transitions. The index is at 633 nm, from ε∞ in a finite field, with that spectrum's dispersion.", "check_against_measurements": {"summary": "Against measurements on dense films and bulk glasses of oxides and oxynitrides, this method's mean error, and its root-mean-square error in a change, were: density 1% low and 5% (45 cases); Young's modulus 18% low and 21% (29 cases); index 1% high and 3% (34 cases); dielectric constant κ 3% low and 37% (76 cases); Tauc gap 13% low and 23% (31 cases, and 1 with no value). Over amorphous materials of all sorts, they were 1% high and 2% for 50 bond lengths, and 1% high and 13% for 53 coordination numbers. No formation energy or thermal conductivity was compared.", "properties": {"density": {"bar": "met", "least_change_taken_as_resolved": "12%"}, "Young's modulus": {"bar": "missed, with an error in a change of 21% (23% among films), against a bar of 11% and 64% for predicting no change", "least_change_taken_as_resolved": "26%"}, "refractive index": {"bar": "missed, with an error in a change of 4.1% among films, against a bar of 3.5% and 19% for predicting no change", "least_change_taken_as_resolved": "7%"}, "dielectric constant κ": {"bar": "missed, with an error in a change of 37% (45% among films), against a bar of 15% and 90% for predicting no change", "least_change_taken_as_resolved": "57%"}, "Tauc gap": {"bar": "missed, with an error in a change of 23%, against a bar of 9% and 39% for predicting no change", "least_change_taken_as_resolved": "26%"}, "mean bond length": {"bar": "missed, with an error in a change of 2.7% among films, against a bar of 2% and 22% for predicting no change", "least_change_taken_as_resolved": "4%"}, "mean coordination number": {"bar": "missed, with an error in a change of 13% (15% among films), against a bar of 10% and 69% for predicting no change", "least_change_taken_as_resolved": "17%"}}}, "atoms_in_the_cell": {"Al": 10, "Mg": 6, "O": 63, "Si": 21}, "density_g_per_cm3": 2.602, "youngs_modulus_gpa": 80.753, "mean_coordination": 4.135, "mean_bond_length_angstrom": 1.733, "formation_energy_ev_per_atom": -3.001, "static_dielectric_constant": 5.972, "refractive_index": 1.554, "tauc_gap_ev": 6.151, "bulk_modulus_gpa": 54.707, "shear_modulus_gpa": 32.199, "electronic_dielectric_constant": 2.385, "hse06_gap_between_levels_at_gamma_ev": 5.867, "failures": [], "structure_from_the_learned_potential": {"cubic_cell_side_angstrom": 10.885, "positions_angstrom": {"Al": [[2.155, 0.845, 8.401], [0.229, 9.377, 7.621], [8.023, 9.65, 10.4], [1.417, 7.834, 9.66], [9.137, 4.93, 2.636], [10.634, 2.152, 0.692], [1.29, 6.255, 1.496], [0.645, 0.542, 5.861], [6.004, 5.212, 0.059], [6.181, 9.471, 4.552]], "Mg": [[8.238, 4.912, 8.102], [7.112, 6.331, 5.294], [7.324, 3.03, 6.119], [3.849, 6.727, 0.684], [6.317, 8.006, 2.261], [0.815, 4.661, 9.809]], "O": [[5.573, 0.393, 7.863], [3.667, 9.713, 1.128], [2.327, 5.001, 8.461], [7.842, 9.947, 4.752], [7.992, 0.615, 6.891], [7.652, 0.912, 2.216], [5.461, 0.881, 0.863], [8.887, 6.2, 3.917], [2.264, 9.617, 3.489], [2.898, 10.764, 9.632], [2.692, 5.149, 1.291], [5.72, 6.524, 1.199], [1.048, 3.423, 0.464], [0.102, 5.766, 2.728], [8.076, 3.614, 2.91], [9.458, 9.934, 0.414], [7.632, 1.756, 4.66], [5.207, 2.262, 6.1], [0.321, 7.952, 4.055], [6.711, 8.934, 7.42], [9.948, 0.657, 5.226], [8.11, 8.202, 9.438], [9.179, 2.965, 0.202], [6.243, 7.739, 4.266], [2.413, 7.55, 1.947], [0.926, 6.492, 10.655], [1.82, 3.466, 3.035], [3.97, 6.628, 7.459], [1.051, 9.579, 1.089], [3.465, 2.501, 1.277], [10.8, 1.808, 2.4], [6.949, 9.479, 0.894], [0.967, 9.667, 5.838], [4.036, 9.132, 7.444], [5.214, 9.449, 9.72], [1.622, 7.985, 7.844], [4.52, 5.724, 9.975], [7.616, 0.22, 9.476], [0.362, 9.242, 9.512], [4.845, 4.206, 7.953], [9.059, 5.446, 1.01], [5.107, 10.539, 5.432], [3.14, 3.884, 6.164], [3.118, 0.778, 6.896], [2.704, 7.845, 5.452], [0.345, 0.863, 10.559], [10.466, 3.53, 4.354], [9.845, 4.774, 9.316], [3.059, 8.125, 10.179], [0.571, 3.703, 6.854], [7.434, 4.945, 9.958], [9.519, 8.779, 7.291], [1.415, 1.612, 4.764], [7.872, 6.652, 7.162], [8.886, 4.187, 6.352], [0.634, 0.276, 7.66], [5.995, 4.598, 5.646], [2.124, 2.571, 8.531], [5.693, 3.6, 0.564], [5.697, 2.457, 2.91], [7.215, 2.688, 8.097], [0.021, 5.812, 5.509], [5.744, 9.951, 2.915]], "Si": [[4.777, 3.826, 6.359], [8.135, 8.11, 7.836], [3.719, 9.629, 10.372], [3.078, 7.897, 7.028], [8.884, 4.481, 10.611], [2.079, 3.689, 7.396], [1.59, 8.748, 4.678], [5.441, 9.59, 8.123], [7.311, 2.234, 3.11], [2.311, 3.585, 1.512], [10.489, 6.526, 4.124], [10.377, 4.281, 5.797], [0.671, 2.481, 3.644], [6.449, 10.782, 1.727], [0.045, 10.209, 10.852], [2.349, 9.181, 1.932], [4.63, 0.77, 6.431], [8.403, 0.406, 5.342], [7.237, 1.108, 8.228], [3.96, 5.416, 8.53], [5.084, 2.392, 1.376]]}}, "structure_relaxed_by_dft": {"cubic_cell_side_angstrom": 10.871, "positions_angstrom": {"Al": [[2.151, 0.853, 8.407], [0.237, 9.368, 7.619], [8.011, 9.611, 10.389], [1.415, 7.812, 9.646], [9.12, 4.94, 2.622], [10.611, 2.156, 0.69], [1.278, 6.246, 1.496], [0.656, 0.544, 5.865], [5.992, 5.215, 0.056], [6.171, 9.46, 4.551]], "Mg": [[8.215, 4.9, 8.084], [7.094, 6.317, 5.285], [7.311, 3.002, 6.122], [3.841, 6.715, 0.698], [6.319, 7.99, 2.269], [0.805, 4.656, 9.785]], "O": [[5.567, 0.394, 7.856], [3.681, 9.687, 1.129], [2.319, 5.009, 8.445], [7.833, 9.93, 4.748], [7.964, 0.643, 6.874], [7.647, 0.907, 2.196], [5.453, 0.88, 0.847], [8.86, 6.201, 3.912], [2.272, 9.615, 3.493], [2.901, 10.75, 9.623], [2.688, 5.15, 1.294], [5.714, 6.522, 1.202], [1.037, 3.428, 0.462], [0.088, 5.752, 2.727], [8.082, 3.608, 2.894], [9.445, 9.895, 0.418], [7.628, 1.752, 4.641], [5.21, 2.263, 6.098], [0.315, 7.947, 4.052], [6.71, 8.923, 7.399], [9.944, 0.657, 5.234], [8.09, 8.167, 9.425], [9.156, 2.963, 0.194], [6.235, 7.732, 4.266], [2.395, 7.544, 1.944], [0.915, 6.479, 10.643], [1.822, 3.464, 3.032], [3.98, 6.62, 7.447], [1.058, 9.6, 1.1], [3.463, 2.505, 1.263], [10.792, 1.801, 2.392], [6.933, 9.455, 0.892], [0.977, 9.653, 5.844], [4.032, 9.125, 7.423], [5.215, 9.423, 9.704], [1.625, 7.97, 7.835], [4.506, 5.713, 9.972], [7.612, 0.191, 9.458], [0.374, 9.231, 9.505], [4.831, 4.195, 7.943], [9.043, 5.45, 0.996], [5.104, 10.532, 5.425], [3.132, 3.888, 6.146], [3.111, 0.787, 6.897], [2.703, 7.818, 5.437], [0.327, 0.869, 10.534], [10.458, 3.515, 4.354], [9.825, 4.766, 9.29], [3.054, 8.107, 10.164], [0.565, 3.691, 6.853], [7.414, 4.952, 9.932], [9.512, 8.768, 7.284], [1.429, 1.602, 4.76], [7.862, 6.635, 7.145], [8.863, 4.164, 6.344], [0.636, 0.282, 7.66], [5.995, 4.594, 5.638], [2.131, 2.58, 8.535], [5.705, 3.599, 0.56], [5.692, 2.452, 2.902], [7.204, 2.692, 8.11], [0.003, 5.804, 5.512], [5.734, 9.948, 2.918]], "Si": [[4.77, 3.826, 6.344], [8.127, 8.093, 7.818], [3.722, 9.61, 10.357], [3.078, 7.885, 7.015], [8.86, 4.481, 10.585], [2.077, 3.687, 7.386], [1.592, 8.738, 4.674], [5.439, 9.575, 8.108], [7.31, 2.23, 3.091], [2.306, 3.585, 1.507], [10.464, 6.522, 4.124], [10.356, 4.266, 5.793], [0.676, 2.473, 3.642], [6.435, 10.764, 1.718], [0.045, 10.197, 10.841], [2.353, 9.177, 1.935], [4.621, 0.773, 6.426], [8.397, 0.406, 5.333], [7.225, 1.108, 8.231], [3.954, 5.411, 8.521], [5.081, 2.392, 1.364]]}}, "run_times": ["melt and quench on the learned potential PET-MAD-S 1.6 (with VASP's single points, to correct its pressure), 6 runs (100 atoms): 4,120 to 6,064 s each on 4 vCPUs (AMD EPYC, Intel Xeon).", "r²SCAN+rVV10 relaxation in VASP, 6 runs (100 atoms): 224 to 650 s each on 16 vCPUs (AMD EPYC, Intel Xeon).", "r²SCAN response to a field in VASP, 4 runs (100 atoms): 531 to 1,105 s each on 16 vCPUs (AMD EPYC, Intel Xeon).", "r²SCAN+rVV10 force constants in VASP, 4 runs (100 atoms): 425 to 692 s each on 16 vCPUs (AMD EPYC, Intel Xeon).", "r²SCAN+rVV10 elastic constants in VASP, 6 runs (100 atoms): 606 to 1,158 s each on 16 vCPUs (AMD EPYC, Intel Xeon).", "HSE06 levels in VASP, 4 runs (100 atoms): 98 to 151 s each on 16 vCPUs (AMD EPYC, Intel Xeon).", "r²SCAN optical spectrum in VASP, 4 runs (100 atoms): 344 to 445 s each on 16 vCPUs (AMD EPYC, Intel Xeon)."]}